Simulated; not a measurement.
{"series": "Core levels after a step on hydroxylated wurtzite ZnO(0001), with 5.6 bridging OH per nm²: first ZnEt₂ binds at O–H and loses Et as C₂H₆; and in this step a molecule puts one oxygen into the grafted atom's bond to Et", "what_changes": "the molecule", "about": "These values are gathered from the members' own records, and the series may have further members that aren't given here. A pair of members is compared in the methods that have both. The methods disagree on it if two put it in opposite orders, each by more than any stated margin, and it's otherwise too close to tell if one is within that margin. Signs are counted likewise. A percentage is null where the mean size is within the margin. Agreement between methods doesn't show that they're right.", "quantities": [{"quantity": "Zn 2p3/2 binding energy from the clean face's vacuum level, in eV", "methods_and_checks": ["Plane-wave PAW DFT in VASP 6.6.1, as the difference of total energies with and without a core hole, corrected on a surface for the hole's periodic images. Each functional takes the same structure, which r²SCAN+rVV10 in our DFT code relaxed, mostly from a learned potential's proposal. Each element's binding energies are tied to one measured line, so the functionals' agreement on their size shows little, and it's their changes between members that test them. The runs have a frozen core, and on our test molecules r²SCAN's 2p shifts of Al, Si, P and S were on average 6 to 7% larger than all-electron PySCF's, by up to 0.6 eV, and some metals' were off by as large a share or more. A small shift whose initial- and final-state parts nearly cancel can be off by a larger one. A member with unlike atoms of an element gives the sort that its note names. Unless the quantity names an element, that atom can be of another element from one member to the next, as the one that binds comes first. Outside metals each face has its own zero, its vacuum level, so a change of binding energy between faces includes that of their potentials, and spectra wouldn't show it as it stands. Members can differ in their site and coverage, and their own records have the known errors."], "members": [{"member": "H₂O₂", "note": "2p3/2 of Zn in C2H5OZn, bonded to O, and to 2 O of the surface; its own record has a doubt; its sort is unchecked against measurements", "r²SCAN": 1024.49, "HSE06": 1024.54, "PBEsol": 1024.46}, {"member": "N₂O", "note": "2p3/2 of Zn in C2H5OZn, bonded to O, and to 2 O of the surface; its own record has a doubt; its sort is unchecked against measurements", "r²SCAN": 1024.49, "HSE06": 1024.54, "PBEsol": 1024.46}], "agreement": {"margin": 0.1, "all methods": {"on_each_member's_sign": {"agree": 2, "disagree": 0}, "on_each_pair's_order": {"agree": 0, "disagree": 0, "too_close_to_tell": 1}}, "HSE06 against r²SCAN": {"on_each_member's_sign": {"agree": 2, "disagree": 0}, "on_each_pair's_order": {"agree": 0, "disagree": 0, "too_close_to_tell": 1}, "mean_difference": 0.05, "mean_absolute_difference_as_percent_of_the_mean_size": 0.0, "mean_absolute_difference_in_changes_between_members_as_percent_of_their_mean_size": null}, "PBEsol against r²SCAN": {"on_each_member's_sign": {"agree": 2, "disagree": 0}, "on_each_pair's_order": {"agree": 0, "disagree": 0, "too_close_to_tell": 1}, "mean_difference": -0.03, "mean_absolute_difference_as_percent_of_the_mean_size": 0.0, "mean_absolute_difference_in_changes_between_members_as_percent_of_their_mean_size": null}}}, {"quantity": "O 1s binding energy from the clean face's vacuum level, in eV", "methods_and_checks": ["Plane-wave PAW DFT in VASP 6.6.1, as the difference of total energies with and without a core hole, corrected on a surface for the hole's periodic images. Each functional takes the same structure, which r²SCAN+rVV10 in our DFT code relaxed, mostly from a learned potential's proposal. Each element's binding energies are tied to one measured line, so the functionals' agreement on their size shows little, and it's their changes between members that test them. The runs have a frozen core, and on our test molecules r²SCAN's 2p shifts of Al, Si, P and S were on average 6 to 7% larger than all-electron PySCF's, by up to 0.6 eV, and some metals' were off by as large a share or more. A small shift whose initial- and final-state parts nearly cancel can be off by a larger one. A member with unlike atoms of an element gives the sort that its note names. Unless the quantity names an element, that atom can be of another element from one member to the next, as the one that binds comes first. Outside metals each face has its own zero, its vacuum level, so a change of binding energy between faces includes that of their potentials, and spectra wouldn't show it as it stands. Members can differ in their site and coverage, and their own records have the known errors."], "members": [{"member": "H₂O₂", "note": "1s of O in C2H5OZn, bonded to C and Zn, and to Zn of the surface; its own record has a doubt; its sort is unchecked against measurements", "r²SCAN": 534.16, "HSE06": 534.1, "PBEsol": 534.3}, {"member": "N₂O", "note": "1s of O in C2H5OZn, bonded to C and Zn, and to Zn of the surface; its own record has a doubt; its sort is unchecked against measurements", "r²SCAN": 534.16, "HSE06": 534.1, "PBEsol": 534.3}], "agreement": {"margin": 0.1, "all methods": {"on_each_member's_sign": {"agree": 2, "disagree": 0}, "on_each_pair's_order": {"agree": 0, "disagree": 0, "too_close_to_tell": 1}}, "HSE06 against r²SCAN": {"on_each_member's_sign": {"agree": 2, "disagree": 0}, "on_each_pair's_order": {"agree": 0, "disagree": 0, "too_close_to_tell": 1}, "mean_difference": -0.06, "mean_absolute_difference_as_percent_of_the_mean_size": 0.0, "mean_absolute_difference_in_changes_between_members_as_percent_of_their_mean_size": null}, "PBEsol against r²SCAN": {"on_each_member's_sign": {"agree": 2, "disagree": 0}, "on_each_pair's_order": {"agree": 0, "disagree": 0, "too_close_to_tell": 1}, "mean_difference": 0.14, "mean_absolute_difference_as_percent_of_the_mean_size": 0.0, "mean_absolute_difference_in_changes_between_members_as_percent_of_their_mean_size": null}}}, {"quantity": "C 1s binding energy from the clean face's vacuum level, in eV", "methods_and_checks": ["Plane-wave PAW DFT in VASP 6.6.1, as the difference of total energies with and without a core hole, corrected on a surface for the hole's periodic images. Each functional takes the same structure, which r²SCAN+rVV10 in our DFT code relaxed, mostly from a learned potential's proposal. Each element's binding energies are tied to one measured line, so the functionals' agreement on their size shows little, and it's their changes between members that test them. The runs have a frozen core, and on our test molecules r²SCAN's 2p shifts of Al, Si, P and S were on average 6 to 7% larger than all-electron PySCF's, by up to 0.6 eV, and some metals' were off by as large a share or more. A small shift whose initial- and final-state parts nearly cancel can be off by a larger one. A member with unlike atoms of an element gives the sort that its note names. Unless the quantity names an element, that atom can be of another element from one member to the next, as the one that binds comes first. Outside metals each face has its own zero, its vacuum level, so a change of binding energy between faces includes that of their potentials, and spectra wouldn't show it as it stands. Members can differ in their site and coverage, and their own records have the known errors."], "members": [{"member": "H₂O₂", "note": "1s of C in C2H5OZn, bonded to 2 H, O and C; its own record has a doubt; its sort is unchecked against measurements", "r²SCAN": 289.32, "HSE06": 289.37, "PBEsol": 289.28}, {"member": "N₂O", "note": "1s of C in C2H5OZn, bonded to 2 H, O and C; its own record has a doubt; its sort is unchecked against measurements", "r²SCAN": 289.32, "HSE06": 289.36, "PBEsol": 289.27}], "agreement": {"margin": 0.1, "all methods": {"on_each_member's_sign": {"agree": 2, "disagree": 0}, "on_each_pair's_order": {"agree": 0, "disagree": 0, "too_close_to_tell": 1}}, "HSE06 against r²SCAN": {"on_each_member's_sign": {"agree": 2, "disagree": 0}, "on_each_pair's_order": {"agree": 0, "disagree": 0, "too_close_to_tell": 1}, "mean_difference": 0.045, "mean_absolute_difference_as_percent_of_the_mean_size": 0.0, "mean_absolute_difference_in_changes_between_members_as_percent_of_their_mean_size": null}, "PBEsol against r²SCAN": {"on_each_member's_sign": {"agree": 2, "disagree": 0}, "on_each_pair's_order": {"agree": 0, "disagree": 0, "too_close_to_tell": 1}, "mean_difference": -0.045, "mean_absolute_difference_as_percent_of_the_mean_size": 0.0, "mean_absolute_difference_in_changes_between_members_as_percent_of_their_mean_size": null}}}, {"quantity": "shift from the substrate's own line, of a surface atom that the species has changed, in eV", "methods_and_checks": ["Plane-wave PAW DFT in VASP 6.6.1, as the difference of total energies with and without a core hole, corrected on a surface for the hole's periodic images. Each functional takes the same structure, which r²SCAN+rVV10 in our DFT code relaxed, mostly from a learned potential's proposal. Each element's binding energies are tied to one measured line, so the functionals' agreement on their size shows little, and it's their changes between members that test them. The runs have a frozen core, and on our test molecules r²SCAN's 2p shifts of Al, Si, P and S were on average 6 to 7% larger than all-electron PySCF's, by up to 0.6 eV, and some metals' were off by as large a share or more. A small shift whose initial- and final-state parts nearly cancel can be off by a larger one. A member with unlike atoms of an element gives the sort that its note names. Unless the quantity names an element, that atom can be of another element from one member to the next, as the one that binds comes first. Outside metals each face has its own zero, its vacuum level, so a change of binding energy between faces includes that of their potentials, and spectra wouldn't show it as it stands. Members can differ in their site and coverage, and their own records have the known errors."], "members": [{"member": "H₂O₂", "note": "1s of surface O bonded to Zn, and to Zn of the species; its own record has a doubt; its sort is unchecked against measurements. Its polar slab has a field that, by a PBEsol test of one ending, lowers the top's lines against the substrate's own by roughly 0.2 eV, which can be most of a shift.", "r²SCAN": -1.68, "HSE06": -1.69, "PBEsol": -1.62}, {"member": "N₂O", "note": "1s of surface O bonded to Zn, and to Zn of the species; its own record has a doubt; its sort is unchecked against measurements. Its polar slab has a field that, by a PBEsol test of one ending, lowers the top's lines against the substrate's own by roughly 0.2 eV, which can be most of a shift.", "r²SCAN": -1.68, "HSE06": -1.7, "PBEsol": -1.62}], "agreement": {"margin": 0.1, "all methods": {"on_each_member's_sign": {"agree": 2, "disagree": 0}, "on_each_pair's_order": {"agree": 0, "disagree": 0, "too_close_to_tell": 1}}, "HSE06 against r²SCAN": {"on_each_member's_sign": {"agree": 2, "disagree": 0}, "on_each_pair's_order": {"agree": 0, "disagree": 0, "too_close_to_tell": 1}, "mean_difference": -0.015, "mean_absolute_difference_as_percent_of_the_mean_size": 0.9, "mean_absolute_difference_in_changes_between_members_as_percent_of_their_mean_size": null}, "PBEsol against r²SCAN": {"on_each_member's_sign": {"agree": 2, "disagree": 0}, "on_each_pair's_order": {"agree": 0, "disagree": 0, "too_close_to_tell": 1}, "mean_difference": 0.06, "mean_absolute_difference_as_percent_of_the_mean_size": 3.6, "mean_absolute_difference_in_changes_between_members_as_percent_of_their_mean_size": null}}}]}